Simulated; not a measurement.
{"step": "Ni(iPr-amd)2* → Ni(iPr-amd)* + iPr-amd*", "covered_by": "N(CH3)2*, 2 in the cell, or 1.3 a nm²", "abbreviations": {"iPr-amd": "N,N'-diisopropylacetamidinate, C8H17N2"}, "face": "NiSi(111)", "about": "Part of a network of reactions for the thermal atomic layer deposition of NiSi on itself. The slab was cut from the crystal at rev-vdW-DF2's lattice (a = 5.156, b = 3.364, c = 5.600 Å), and is 8.2 Å thick, with its lowest 57% of atoms held and Ni and Si outermost. In rev-vdW-DF2 it had the lowest surface energy, by only 1 to 3%, of 39 endings of 9 low-index faces that aren't polar, each in its smallest cell, at chemical potentials midway between those of the film's equilibria with its two neighbouring solids. In rev-vdW-DF2's tests of this slab with Cl, CO and an adatom, a finer k-mesh than the energies' moved an energy of adsorption by up to 0.01 eV (0.8%), a wider cell (where the site was the same) by 0.009 eV (0.7%), and more held layers by 0.03 eV (2.3%), where the percentages are of those energies' mean size.", "method": "Plane-wave PAW DFT in our DFT code. rev-vdW-DF2 made the structures and vibrations, from starts that learned potentials proposed, and r²SCAN+rVV10, optB88-vdW and RPBE are single points on those structures. optB88-vdW is close kin to rev-vdW-DF2, so their agreement shows little. RPBE has no dispersion, so it binds large fragments too weakly, to the slab and to each other. A star marks what is adsorbed. Energies are electronic, with no zero-point energy unless they say so. PET-MAD ran with D3 dispersion. The slab is Ni56Si64, with its lowest 68 atoms held, in a cell of 1.54 nm² by 27.5 Å, with a dipole correction. Its k-mesh is 2×2 shifted for structures and 3×3 shifted for energies, which are extrapolated from a Gaussian smearing of 0.2 eV. Each energy had a search for lower electronic states. rev-vdW-DF2's also tested for a magnet, and the other methods have spin only where it found one. In a bond or a structure the slab's atoms are marked (s) and the layer's (l), and z is from the slab's highest atom under the layer alone. Atoms count as bonded within 1.22 times the sum of their covalent radii plus 0.1 Å, and hollows of different stacking aren't told apart. Wavenumbers are with the slab held still, so by the reduced mass the stretch of a bond to one of its atoms is too low, by up to about half where that atom is much the lighter. The layer is held still too, so the stretch of a heavy atom's bond to one of its light atoms can be several times too low. The layer's copies are spectators, and whatever the equation names is added to them. Every structure has that same count, which stay whole on the slab but are arranged anew, and its energy is taken against the layer alone, as its own search arranged it, which needn't be the lowest way. What is added can squeeze the spectators into the rest of a small cell, which can cost more than on a wide face at this coverage. Only a metal atom that is added, bare or in a complex, may bond to spectators, and not if one of its ligands is their like. Any other bond to one counts as another species, and so as another step. Whether such a layer would form, or last at a process's temperature, isn't tested here. Each reactant and product is at its lowest found, in a cell of its own with the whole layer. But Ni(iPr-amd)2* was sought by landing the free molecule, so a lower form may lie behind a barrier. A path may pass through such a form, and the values still count from the given one.", "the_layer_alone_in_rev-vdW-DF2": {"copies_by_their_bonds": {"N to 1 Si": 2}}, "search": "The learned potential PET-MAD began 32 scans, tried tops in 160 further arrangements of the spectators, and refined the lowest. Another search began from a low pose of Ni(iPr-amd)2* that DFT had relaxed. DFT tried only the lowest few paths, and a lower one may exist. Moves between sites, of the spectators too, are taken to be faster than the step.", "known_errors": ["Against 15 barriers of small molecules on Ru, Rh, Ir and NiAl, derived from measurements (three are those of functionals that match molecular beams, one of them RPBE), the mean absolute error was 0.41 eV (46% of the mean size) in rev-vdW-DF2, 0.50 (55%) in r²SCAN+rVV10, 0.35 (39%) in optB88-vdW and 0.16 (18%) in RPBE. On average rev-vdW-DF2 put the 7 from the gas 0.56 eV (77%) too low, the 5 splittings on the surface 0.29 eV (31%) too low and the 3 recombinations 0.28 eV (22%) too high. In rev-vdW-DF2, 29 differences between them of over 0.2 eV (0.87 on average) were 58% off, and 86% had the right sign. So rev-vdW-DF2 missed our pass mark (0.2 eV and 25%, with differences under 50% off and 85% right in sign). RPBE met it. Trends between faces are barely tested. No measured case had a halogen, a precursor or a large ligand, or was on Mo or a silicide.", "In all 26 whole reactions that were checked against tabulated enthalpies (of metal halides, carbonyls and RuO₄), all four methods put the way from the gaseous precursor to the film too far uphill, by a mean 1.6 to 1.9 eV a molecule (47% to 57% of the mean size). Their spread doesn't show this error, and how it's shared among the steps is unknown.", "That check is of clean faces. Among spectators only two values were checked, water's binding among O on Ru and CO's barrier to burning among O on Rh (with 0.44 of a layer, against the measured 0.5), and the mean absolute error was 0.18 eV (20% of the mean size) in rev-vdW-DF2, 0.33 (37%) in r²SCAN+rVV10, 0.18 (21%) in optB88-vdW and 0.27 (30%) in RPBE. These are too few for a pass.", "A lower arrangement may exist. A fragment that is no step's reactant has seldom had such a start.", "Of 161 random states and tops on covered faces, a search twice as long from another seed found one lower by over 0.1 eV for 29 (18%), by 1.12 eV at most, and only a higher one for 25. It found one for 1 of the 2 that had none.", "In 14 random cases with no spin in the narrower cells, VASP's r²SCAN+rVV10 gave the saddles' heights over their two ends within 0.008 eV of this program's on average (1.0% of their mean size), and 0.04 eV at worst."], "outcome": "The top is a saddle that was converged on DFT's forces, with a negative curvature along its mode. DFT relaxations from its two sides gave the structures before and after it. Those could stop at 0.05 eV/Å, so either may be a shelf and no true minimum. It's the highest point of a path of several stages, not all of which DFT followed.", "top_above_the_reactants_eV": {"covered": {"r²SCAN+rVV10": 0.66, "optB88-vdW": 0.58, "RPBE": 0.56}}, "top_above_the_free_molecule_eV": {"covered": {"r²SCAN+rVV10": -2.53, "optB88-vdW": -2.66, "RPBE": 1.86, "signs": "differ, but only by RPBE's"}}, "entrance": "PET-MAD pressed the molecule through the layer onto the slab and lifted it off in several ways, and DFT relaxed only the highest point of the lowest one or two, with the height of its centre held and springs that keep its bonds from stretching far, which can raise it. A point whose layer then moved by over 0.8 Å is passed over, so the easiest way in may be lower. It lay 4.6 Å from the slab, and at -0.40 eV against the free molecule in rev-vdW-DF2. So no clear barrier over the gas was seen, but the potential may hide one further in. The layer moved by up to 0.5 Å in that relaxation, so a point further in may lie higher.", "rates": {"about": "By transition-state theory, at kT/h over the highest in free energy of the top and the two sides, with no tunnelling, diffusion or count of equivalent paths. Where two fragments meet, a constant is per site, and is to be multiplied by both coverages. The adsorbate's atoms vibrate harmonically on a rigid slab, with imaginary modes and those under 50 cm⁻¹ raised to that, which understates the entropy of what is loosely bound. They leave out the layer's own vibrations and the entropy of its arrangements. The products apart have no energy here, so no rise to them is counted.", "°C": [200, 300, 400], "forward": {"rev-vdW-DF2_zero_point_change_to_the_top_eV": 0.05, "rev-vdW-DF2_prefactor_over_the_top_at_300_°C_per_s": "1.9e+12", "log10_rate_constant_per_s": {"rev-vdW-DF2": [5.7, 6.8, 7.6], "r²SCAN+rVV10": [4.8, 6.1, 7.0], "optB88-vdW": [5.6, 6.7, 7.5], "RPBE": [5.8, 6.9, 7.7], "range": [1.0, 0.8, 0.7], "range_without_RPBE": [0.9, 0.7, 0.6]}}, "from_the_gas": {"about": "Of an ideal gas that is trapped at every collision, and then either leaves or takes this step, on 15 sites a nm². It assumes a free way to where the path begins, which may be a ready hole in the layer, so the real chance may be orders of magnitude lower.", "collisions_per_site_and_s_at_10_Pa": [4400.0, 4000.0, 3700.0], "log10_chance_per_collision_if_the_way_in_is_free": {"rev-vdW-DF2": [0.0, 0.0, 0.0], "r²SCAN+rVV10": [0.0, 0.0, 0.0], "optB88-vdW": [0.0, 0.0, 0.0], "RPBE": [-31.3, -27.7, -25.1], "range": [31.3, 27.7, 25.1], "range_without_RPBE": [0.0, 0.0, 0.0]}}}, "in_rev-vdW-DF2": {"apart": {"Ni(iPr-amd)2*": "Ni to 2 Ni and 3 Si; N to 1 Si (×2)"}, "along_the_path": {"before": {"eV_against_the_top_on_the_structures_mesh": -0.53, "parting_Ni1–N45_Å": 2.2, "bonded": "Ni to 2 Ni and 3 Si; N to 1 Si (×2)"}, "top": {"eV_against_the_top_on_the_structures_mesh": 0.0, "parting_Ni1–N45_Å": 3.23, "bonded": "Ni to 1 Ni and 3 Si; N to 1 Si (×2); N to 1 Ni"}, "after": {"eV_against_the_top_on_the_structures_mesh": -0.98, "parting_Ni1–N45_Å": 4.09, "bonded": "Ni to 3 Ni and 3 Si; N to 1 Si (×2); N to 1 Ni"}}, "at_the_top": {"bonds_to_the_slab_Å": {"Ni1–Si(s)": [2.13, 2.19, 2.63], "Ni1–Ni(s)": [2.54], "N7–Si(s)": [1.83], "N34–Ni(s)": [2.1], "N45–Si(s)": [1.82]}, "own_bonds_Å": {"C2–C6": 1.52, "C6–N7": 1.38, "N7–C8": 1.49, "C8–C10": 1.53, "C8–C14": 1.53, "Ni1–N18": 1.99, "C6–N18": 1.32, "N18–C19": 1.49, "C19–C21": 1.52, "C19–C25": 1.54, "C29–C33": 1.52, "C33–N34": 1.32, "N34–C35": 1.49, "C35–C37": 1.52, "C35–C41": 1.56, "C33–N45": 1.37, "N45–C46": 1.48, "C46–C48": 1.53, "C46–C52": 1.53}, "bader_charge_e": -1.64, "bader_charges_e": {"Ni1": -0.15, "C2": 0.01, "C6": 0.96, "N7": -1.37, "C8": 0.34, "C10": 0.01, "C14": 0.02, "N18": -1.07, "C19": 0.33, "C21": 0.01, "C25": 0.02, "C29": 0.01, "C33": 0.98, "N34": -1.06, "C35": 0.32, "C37": 0.02, "C41": 0.02, "N45": -1.39, "C46": 0.34, "C48": 0.01, "C52": 0.01}, "work_function_eV": {"the_layer_alone": 4.3, "with_it": 3.35}, "wavenumbers_cm-1": "77i 35 67 71 80 82 92 99 110 116 120 128 135 140 148 156 157 168 176 179 183 188 211 217 230 236 242 261 268 271 278 287 295 301 312 323 325 364 372 396 403 421 428 441 446 453 458 489 500 555 563 577 581 684 687 795 803 817 824 861 865 894 906 907 908 914 922 929 935 945 957 986 986 1003 1005 1030 1031 1077 1090 1098 1099 1106 1115 1125 1126 1147 1149 1157 1161 1261 1264 1270 1272 1293 1302 1315 1316 1338 1340 1341 1343 1352 1355 1359 1363 1365 1366 1384 1389 1401 1406 1407 1411 1413 1423 1424 1427 1428 1433 1440 1444 1444 1449 1451 1454 1457 1460 1462 1465 1487 1488 2851 2858 2899 2909 2915 2934 2939 2940 2941 2949 2955 2955 2957 2959 2970 2990 3000 3001 3014 3014 3015 3020 3022 3025 3028 3029 3035 3039 3041 3044 3046 3048 3058 3059", "to_the_nearest_spectators_Å": ["H55–H(l) 2.05", "H54–H(l) 2.18"]}}, "notes": ["The clean face's top is no saddle.", "In RPBE the reactant lies above the free molecule at this structure, so barriers and rates from that state mean little there."], "notes_on_the_results": {"doubts": ["The top, with the layer, moves an atom of the slab by about 0.82 Å, so it doesn't simply lie on the face as that was cut.", "The clean face's top moves an atom of the slab by 1.01 Å, so it doesn't simply lie on the face as that was cut."]}, "run_times": ["a search for a fragment's layers with the learned potential PET-MAD (228 atoms): 10,190 s on 16 vCPUs (Intel Xeon).", "anneals by molecular dynamics, and relaxations with a learned potential, and not DFT (138 atoms): 122 s on one shared H100.", "relaxations with a learned potential, and not DFT (138 atoms): 2 s on one shared H100.", "rev-vdW-DF2 relaxation of a slab in our DFT code, 5 runs (138 atoms): 197 to 777 s each on 16 vCPUs (AMD EPYC, Intel Xeon).", "rev-vdW-DF2 single point on a slab in our DFT code, with a search for lower electronic states, 4 runs (138 to 193 atoms): 160 to 1,242 s each on 16 vCPUs (AMD EPYC, Intel Xeon).", "a search for a fragment's poses with the learned potential PET-MAD (175 atoms): 8,866 s on 16 vCPUs (Intel Xeon).", "a search for a step's saddles with the learned potential PET-MAD, 3 runs (175 to 193 atoms): 4,146 to 5,016 s each on 16 vCPUs (AMD EPYC, Intel Xeon).", "a search for a fragment's poses among spectators with the learned potential PET-MAD (193 atoms): 2,820 s on 16 vCPUs (AMD EPYC).", "rev-vdW-DF2 search for a saddle and its ends in our DFT code, with the learned potential PET-MAD choosing the steps, 2 runs (193 atoms): 4,430 to 15,264 s each on 16 vCPUs (AMD EPYC, Intel Xeon).", "r²SCAN+rVV10 single point on a slab in our DFT code, with a search for lower electronic states, 2 runs (138 to 193 atoms): 378 to 433 s each on 16 vCPUs (AMD EPYC, Intel Xeon).", "optB88-vdW single point on a slab in our DFT code, with a search for lower electronic states, 2 runs (138 to 193 atoms): 124 to 138 s each on 16 vCPUs (AMD EPYC, Intel Xeon).", "RPBE single point on a slab in our DFT code, with a search for lower electronic states, 2 runs (138 to 193 atoms): 93 to 176 s each on 16 vCPUs (AMD EPYC, Intel Xeon).", "rev-vdW-DF2 force constants of an adsorbate by finite differences in our DFT code, 10 runs (193 atoms): 1,099 to 2,355 s each on 16 vCPUs (AMD EPYC, Intel Xeon)."]}